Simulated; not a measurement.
{"formula": "MgMo2Ir3", "space_group": "P4/mmm", "property": "electric field gradients and quadrupole couplings", "method": {"name": "r²SCAN", "program": "our DFT code", "known_error": "In our tests on 74 crystals, 83 quadrupole couplings of various elements lay typically 10% from the measured ones, and within 25% four times in five, though small ones can be far off."}, "notes": ["The gradients are for atoms at rest. Vzz is the tensor's principal value of largest size. A coupling is the size of eQVzz/h, for the isotope's tabulated quadrupole moment Q (Stone, IAEA, INDC(NDS)-0833, 2021). A site's number counts its element's sites in the structure's order. The gradients are calculated with harder PAW data than usual, which can change the gradients at elements other than Ir by about a tenth.", "Spin–orbit coupling is left out, which can move the gradients at and beside Ir. In our tests it moved some heavy elements' by next to nothing, and Bi's in Bi₂Se₃ by over half."], "caution": "Some of these results are doubtful; see the notes after them.", "values": {"sites": {"Mg": {"Vzz_1e21_V_per_m2": -0.04}, "Mo": {"Vzz_1e21_V_per_m2": 1.03, "asymmetry": 0.0, "isotope": "95Mo", "quadrupole_coupling_size_MHz": 0.55, "highest_NQR_line_MHz": 0.165}}}, "structure": {"cell": {"a": 2.815, "c": 11.238}, "sites": [["Mg", "1a", 0, 0, 0], ["Mo", "2g", 0, 0, 0.3285], ["Ir", "1d", 0.5, 0.5, 0.5], ["Ir", "2h", 0.5, 0.5, 0.1699]], "relaxed_in": "r²SCAN", "starting_structure": "a calculated one from the Alexandria database"}, "ground_state": {"method": "r²SCAN", "program": "our DFT code", "energy_above_hull_meV_per_atom": 19, "magnetic_order": "none"}, "notes_on_the_results": {"notes": ["At Ir1, a coarser mesh of k-points changes the gradient by 6%.", "By Löwdin's projections, Ir1's d orbitals hold 7.87 electrons, and dxy + dx²−y² − (dxz + dyz)/2 − dz² is −0.01, with z along the axis of Vzz; Ir2's d orbitals hold 8.12 electrons, and dxy + dx²−y² − (dxz + dyz)/2 − dz² is −0.07, with z along the axis of Vzz. These counts move charge from anions to cations, so they compare only between sites with like neighbours, and to about 0.03 electron. A positive imbalance makes Vzz more positive, but uneven p orbitals, which aren't counted, often outweigh it.", "The gradient at Ir1 and Ir2 is less sure than the known error says. In our repeats of gradients over 0.3 × 10²¹ V/m² that passed our other checks, our DFT code's and VASP's sizes differed by over a quarter at 17 of 48 sites of Ni and 12 of 44 of Ir, against 4% of all others.", "At Mg and Mo, a coarser mesh of k-points may change the gradient by up to a quarter, or by 0.04 × 10²¹ V/m² where it is small.", "At Mg the asymmetry comes out as 0.00, and 25Mg's coupling and highest NQR line as 0.171 and 0.051 MHz. Only Vzz is given as a value, and it shows only that the gradient is near zero, since in a metal so small a one may be mostly the k-mesh's noise."]}, "run_times": {"this_property": ["Our DFT code, r²SCAN single point with electric field gradients (6 atoms, 4,410 k-points, 800 eV cutoff): 36 s on 16 vCPUs (AMD EPYC).", "Our DFT code, r²SCAN single point with electric field gradients (6 atoms, 2,048 k-points, 800 eV cutoff): 67 s on 4 vCPUs (AMD EPYC).", "Our DFT code, r²SCAN single point (6 atoms, 972 k-points): 16 s on 4 vCPUs (AMD EPYC).", "Together these used 15 vCPU-minutes."]}}